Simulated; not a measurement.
{"formula": "Zn2Fe3RhO8", "space_group": "R-3m", "property": "lattice thermal conductivity", "of": {"temperature_K": 300}, "method": {"name": "the phonons' Boltzmann equation with three-phonon, four-phonon and isotope scattering but none by spins, and wave-like tunnelling between branches, on forces from r²SCAN+U", "program": "The DFT code, phono3py 4.13 and FourPhonon 1.3, with our own scripts for the force constants", "known_error": "In our test of r²SCAN near 300 K on 44 crystals that are bonded in three dimensions, it lay typically 13% above single crystals' measured values and 50% above polycrystals', and one in ten was off by a factor of 2. None of those was a metal or a magnet, or held hydrogen."}, "notes": ["The conductivity is a mean over directions, for the perfect lattice as it is at 0 K, whether or not that survives to this temperature.", "The force constants were fitted to the forces in 46 randomly displaced supercells, with Born charges found by perturbation theory with PBEsol+U, on the crystal as relaxed in that, with a U of 3.5 eV on Fe.", "The forces are those of the antiferromagnetic state that was calculated, at 0 K. Heat that the spins carry is left out, and so is their scattering of phonons. That scattering would lower the lattice's part, above all where the spins are disordered. In our test at 300 K, MnF₂, MnO and MnTe, and NiO and Fe₂O₃ with a U, came out at 0.7 to 1.4 times their measured conductivities, but Cr₂O₃ at 3.4 times.", "The strongest bonds set the cubic forces' share, which says little of a loosely held atom.", "The carriers' medians are weighted by the heat that each mode carries, and that of the free path needn't be the product of the other two. These medians follow whichever modes still carry the heat, so more scattering can raise them.", "Branches are counted from the lowest at each wavevector.", "The phonons' mesh has 729 wavevectors, and a listed mode's share of the heat is that of all its equivalent wavevectors together. The modes nearest Γ also stand for the longer waves that the mesh misses, so their shares, and those of the lowest frequencies, depend on the mesh.", "Tunnelling between branches is in the conductivity, and is left out of the shares of the heat and of the medians.", "The crystal is taken as perfectly ordered, and any mixing of its elements on one kind of site, as in a solid solution, would usually lower the conductivity, and greatly if their masses differ widely.", "An element's sites are numbered in the order in which the structure lists them.", "The heat capacity and the diffusivity too are the vibrations' alone.", "Wavevectors q are in the reciprocal axes of the conventional cell.", "The remaining notes are on the crystal's structure and ground state.", "In our tests on oxides, the gap in r²SCAN with a U missed measured ones by 0.5 eV on average, and was about as often too wide as too narrow.", "r²SCAN+U can choose the wrong magnetic order, or give one to a crystal that really has none."], "values": {"conductivity_W_per_m_K": 21, "conductivity_by_axis_W_per_m_K": {"a": 21, "b": 21, "c": 22}, "isotopically_pure_conductivity_W_per_m_K": 22, "conductivity_in_100_nm_grains_W_per_m_K": 9.1, "conductivity_by_axis_within_one_100_nm_grain_W_per_m_K": {"a": 9.1, "b": 9.1, "c": 8.9}, "frequency_below_which_heat_is_carried_in_100_nm_grains_cm-1": {"50%": 95, "90%": 236}, "percent_of_heat_by_the_lowest_three_branches_in_100_nm_grains": 70, "lattice_thermal_diffusivity_mm2_per_s": 7.3, "isochoric_heat_capacity_MJ_per_m3_K": 2.94, "heat_carriers": {"median_free_path_nm": 180, "median_speed_km_per_s": 3.3, "median_lifetime_ps": 40, "percent_of_heat_capacity_that_carries_half_the_heat": 0.52}, "frequency_below_which_heat_is_carried_cm-1": {"50%": 64, "90%": 155}, "percent_of_heat_by_frequency_cm-1": {"0 to 25": 6, "25 to 50": 22, "50 to 75": 35, "75 to 100": 16, "100 to 125": 7, "125 to 150": 3, "150 to 175": 2, "175 to 200": 2, "200 to 225": 2, "over 225": 5}, "percent_of_heat_by_branch": {"1": 26, "2": 36, "3": 25, "4": 1, "5": 1, "6": 1, "7 to 42": 10}, "modes_that_carry_the_most_heat": [{"branch": 3, "at": "q = (1/9, 0, 0)", "equivalent_wavevectors": 6, "frequency_cm-1": 50, "speed_km_per_s": 6.9, "lifetime_ps": 82, "percent_of_heat": 7.1}, {"branch": 2, "at": "q = (1/9, 0, 0)", "equivalent_wavevectors": 6, "frequency_cm-1": 26, "speed_km_per_s": 3.5, "lifetime_ps": 240, "percent_of_heat": 5.4}, {"branch": 2, "at": "q = (1/9, 0, 1/3)", "equivalent_wavevectors": 6, "frequency_cm-1": 39, "speed_km_per_s": 3.7, "lifetime_ps": 180, "percent_of_heat": 4.1}, {"branch": 2, "at": "q = (0, 1/9, 1/3)", "equivalent_wavevectors": 6, "frequency_cm-1": 38, "speed_km_per_s": 3.6, "lifetime_ps": 160, "percent_of_heat": 3.6}, {"branch": 1, "at": "q = (1/9, 0, 0)", "equivalent_wavevectors": 6, "frequency_cm-1": 22, "speed_km_per_s": 3.1, "lifetime_ps": 200, "percent_of_heat": 3.6}, {"branch": 3, "at": "q = (0, 0, 1/3)", "equivalent_wavevectors": 2, "frequency_cm-1": 54, "speed_km_per_s": 7.0, "lifetime_ps": 94, "percent_of_heat": 3.4}, {"branch": 3, "at": "q = (1/9, 0, 1/3)", "equivalent_wavevectors": 6, "frequency_cm-1": 71, "speed_km_per_s": 6.6, "lifetime_ps": 42, "percent_of_heat": 3.1}, {"branch": 1, "at": "q = (0, 1/9, 1/3)", "equivalent_wavevectors": 6, "frequency_cm-1": 37, "speed_km_per_s": 3.5, "lifetime_ps": 140, "percent_of_heat": 2.9}], "heat_capacity_weighted_anharmonic_linewidth_percent_of_frequency": 1.3, "cubic_forces_at_classical_thermal_displacements_percent_of_harmonic": 16, "four_phonon_percent_of_heat_carrying_phonons_scattering": 5, "tunnelling_percent_of_conductivity": 2}, "structure": {"cell": {"a": 5.986, "c": 14.63}, "sites": [["Zn", "6c", 0, 0, 0.373], ["Fe", "9d", 0.5, 0, 0.5], ["Rh", "3a", 0, 0, 0], ["O", "6c", 0, 0, 0.2395], ["O", "18h", 0.155, 0.845, 0.0874]], "relaxed_in": "r²SCAN+U (U = 2.5 eV on Fe)", "starting_structure": "a guess, made by putting other elements into another crystal's structure, and relaxing or resizing it with learned potentials"}, "ground_state": {"method": "r²SCAN+U", "program": "dft", "energy_above_hull_meV_per_atom": 0, "magnetic_order": "antiferromagnetic"}, "notes_on_the_results": {"notes": ["The conductivity would be 5% higher without four-phonon scattering, and unchanged in the relaxation-time approximation.", "Our own correction for the longest sound waves, which phono3py's mesh samples poorly, gives 16% of the conductivity.", "The grains' walls are taken to scatter every phonon. The conductivity in grains includes 0.41 W/(m K) of tunnelling, which was calculated again with the walls' scattering added to the modes' widths. The values by axis within one grain include tunnelling.", "By the fitted force constants, the lowest optical mode at Γ is 130 cm⁻¹, moving the atoms mostly perpendicular to c, with 93% of its kinetic energy on Fe; and the lowest mode of the waves that double the cell, at q = (1/2, 0, 1/2), is 89 cm⁻¹, moving the atoms mostly along c, with 35% of its kinetic energy on Fe, 22% on Rh, 22% on Zn and 21% on O (17% on O2). A mode can be low because its atoms are heavy, so these shares needn't show which atom is held most loosely.", "A separate calculation of its harmonic spectrum, by frozen waves, found no imaginary mode at its own wavevectors."]}, "run_times": {"this_property": ["Drawing of randomly displaced supercells: 3 s on 4 vCPUs (AMD EPYC).", "r²SCAN+U single point, 50 runs (spin-polarised): from 21 s (84 atoms, 6 k-points) to 2.5 min (140 atoms, 12 k-points) on 16 vCPUs (AMD EPYC), summing to 52 min.", "PBEsol+U single point (28 atoms, 32 k-points, spin-polarised): 21 s on 4 vCPUs (AMD EPYC).", "PBEsol+U single point, 2 runs (28 atoms, spin-polarised): 15 s (200 k-points) and 18 s (196 k-points) on 16 vCPUs (AMD EPYC).", "PBEsol+U relaxation (28 atoms, 64 k-points, spin-polarised, 5 steps): 15 s on 16 vCPUs (AMD EPYC).", "PBEsol+U single point with band energies, 2 runs (28 atoms, 196 k-points, spin-polarised): 19 s (bands at 14 k-points) and 23 s (bands at 49 k-points) on 16 vCPUs (AMD EPYC).", "PBEsol+U DFPT permittivity and Born charges with their ground state (28 atoms, 108 k-points, further k-points of its own for the field's response, spin-polarised): 83 s on 16 vCPUs (AMD EPYC).", "phono3py and FourPhonon, phonon Boltzmann transport with three-phonon scattering and randomly sampled four-phonon processes, after a fit of force constants to given forces (14 atoms, 729 three-phonon q-points): 6.4 min on 16 vCPUs (AMD EPYC).", "Together these used 16 vCPU-hours."]}}